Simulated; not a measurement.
{"formula": "Gd0.25La1.75Sn2O7", "space_group": "Fd-3m", "property": "random alloy", "of": {"alloy": "(Gd1-xLax)2Sn2O7", "x": 0.875}, "method": {"name": "r²SCAN on a special quasirandom cell of 88 atoms, at 0 K and without the entropy of mixing; the gap is HSE06's without spin–orbit coupling, from that cell's highest filled level to its lowest empty one", "program": "The DFT code, and icet 4.0 for the arrangement", "known_error": "In our tests on crystals other than halides to which it gave 4 to 6 eV, HSE06 missed 14 measured band gaps by 0.4 eV on average, nearly always too narrow, and 28 edges of absorption by as much, either way."}, "notes": ["The gap is that of one small arrangement, whose outermost levels may lie on a few atoms, so it can differ in a larger cell.", "In our tests two codes' mixing energies differed by up to 1.3 meV per atom, which here would be 0.07 eV in the interaction parameter.", "r²SCAN can choose the wrong magnetic order for an end member, or give one to a crystal that really has none.", "The cell holds only 2 Gd atoms, so it is a rough stand-in for a random alloy.", "The distances are means over each shared site's 8 nearest atoms."], "values": {"band_gap_eV": 4.42, "mixing_energy_meV_per_atom": 0.6, "interaction_parameter_eV_per_shared_site": 0.029, "formation_energy_eV_per_atom": -2.811, "net_spin_moment_μB_per_atom": 0.0, "mean_sizes_of_spin_moments_in_atomic_spheres_μB": {"Gd": 6.84}, "density_g_per_cm3": 6.86, "volume_Å3_per_atom": 13.91, "volume_above_vegards_law_percent": 0.0, "mean_nearest_neighbour_distances_Å": {"Gd–O": 2.49, "La–O": 2.55}}, "structure": {"origin_choice": 2, "cell": {"a": 10.696}, "sites": [[{"Gd": 0.125, "La": 0.875}, "16c", 0, 0, 0], ["Sn", "16d", 0.5, 0.5, 0.5], ["O", "8a", 0.125, 0.125, 0.125], ["O", "48f", 0.4195, 0.125, 0.125]], "relaxed_in": "r²SCAN", "starting_structure": "one between the relaxed Gd2Sn2O7 and La2Sn2O7, both begun in the structure of Gd2Sn2O7, which is a calculated one from the Materials Project"}, "ground_state": {"method": "r²SCAN", "program": "dft", "energy_above_hull_meV_per_atom": 1}, "notes_on_the_results": {"notes": ["The cell's spins were started in the antiferromagnetic order that was found for Gd2Sn2O7. No other start was tried, so a lower state may exist, and a real alloy's spins may be disordered. The mixing energy is taken from each end member's own lowest state, which for La2Sn2O7 has no moments.", "The structure is the supercell's average, in Gd2Sn2O7's symmetry, and the atoms lie up to 0.10 Å from its sites. A learned potential took the relaxation's first steps, and DFT finished it.", "The formation energy is relative to ferromagnetic hcp Gd, double hcp La, grey Sn and O₂ molecules."]}, "run_times": {"this_property": ["r²SCAN single point, 8 runs (22 atoms, spin-polarised): from 6 s (3×3×3 k-mesh, light settings) to 40 s (5×5×5 k-mesh) on 4 vCPUs, summing to 2.2 min.", "r²SCAN single point, 2 runs (44 atoms, 32 k-points, spin-polarised, light settings): 14 to 15 s each on 16 vCPUs (AMD EPYC).", "r²SCAN relaxation (22 atoms, 3×3×3 k-mesh, spin-polarised, 5 steps): 15 s on 4 vCPUs (Intel Xeon 6975P-C).", "r²SCAN single point with band energies (22 atoms, 5×5×5 k-mesh, bands at 51 k-points, spin-polarised): 4 s on one H100 GPU.", "r²SCAN single point with band energies, 2 runs (22 atoms, spin-polarised): 25 s (3×3×3 k-mesh, bands at 10 k-points) and 68 s (5×5×5 k-mesh, bands at 4 k-points) on 4 vCPUs (Intel Xeon).", "r²SCAN+SOC single point with band energies (22 atoms, 3×3×3 k-mesh, bands at 10 k-points): 99 s on 16 vCPUs (AMD EPYC).", "The learned potential PET-MAD, first guess at the structure, which DFT may not use (22 atoms): 12 s on 4 vCPUs (AMD EPYC).", "r²SCAN single point, 2 runs (22 atoms): 10 s (3×3×3 k-mesh, spin-polarised) and 11 s (5×5×5 k-mesh) on 4 vCPUs (AMD EPYC).", "r²SCAN single point (88 atoms, 36 k-points, spin-polarised): 4.9 min on 16 vCPUs (AMD EPYC).", "r²SCAN relaxation (22 atoms, 3×3×3 k-mesh, 4 steps): 9 s on 4 vCPUs (AMD EPYC).", "r²SCAN relaxation (88 atoms, 12 k-points, spin-polarised, 6 steps): 2.7 min on 16 vCPUs (AMD EPYC).", "r²SCAN single point with band energies, 2 runs (22 atoms, 3×3×3 k-mesh): 7 s (bands at 2 k-points) and 16 s (bands at 20 k-points) on 4 vCPUs (AMD EPYC).", "r²SCAN single point with band energies, 2 runs (88 atoms, 36 k-points, spin-polarised): 4.8 min (bands at 7 k-points) and 7.0 min (bands at 36 k-points) on 16 vCPUs (AMD EPYC).", "The learned potential PET-OMat, relaxations of the shaken end members, with the choice of their supercell (88 atoms): 32 s on 4 vCPUs (AMD EPYC).", "icet and the learned potential PET-OMat, search for a special quasirandom structure, and its relaxation to start DFT from (88 atoms): 28 s on 4 vCPUs (AMD EPYC).", "HSE06 single point (88 atoms, 8 k-points, spin-polarised): 4.0 min on 32 vCPUs (AMD EPYC).", "Together these used 8.3 vCPU-hours and 4 s of an H100.", "Of these, the runs added for a random alloy's supercell (methods run: r²SCAN, a learned potential, HSE06) used 7.8 vCPU-hours and 4 s of an H100.", "A calculation may also rest on runs that weren't added for it.", "Its runs, timed or not, include those on its pure end members."]}}